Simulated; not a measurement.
{"formula": "V7O13", "space_group": "P-1", "property": "effective masses", "method": {"name": "HSE06 without spin–orbit coupling or phonons, as the bare bands' conductivity masses, averaged over each edge's carriers at 300 K", "program": "dft"}, "notes": ["HSE06 can hold up moments and open a false gap in a compound that is really a metal, as many with one d electron or a mixed valence are.", "Coordinates of k are in the reciprocal axes of the conventional cell.", "The remaining notes are on the crystal's structure and ground state.", "r²SCAN+U can choose the wrong magnetic order, or give one to a crystal that really has none."], "caution": "Some of these results are doubtful; see the notes after them.", "structure": {"cell": {"a": 5.462, "b": 6.952, "c": 11.218, "alpha": 83.02, "beta": 90.12, "gamma": 72.36}, "sites": [["V", "1a", 0, 0, 0], ["V", "1c", 0, 0.5, 0], ["V", "2i", 0.2071, 0.2818, 0.5603], ["V", "2i", 0.2165, 0.7816, 0.5532], ["V", "2i", 0.2012, 0.995, 0.2946], ["V", "2i", 0.1966, 0.4869, 0.2854], ["V", "2i", 0.4102, 0.2532, 0.8591], ["V", "2i", 0.3901, 0.7603, 0.8522], ["O", "2i", 0.0319, 0.4237, 0.8309], ["O", "2i", 0.0531, 0.5674, 0.5925], ["O", "2i", 0.1134, 0.7319, 0.9478], ["O", "2i", 0.1258, 0.7365, 0.3779], ["O", "2i", 0.1599, 0.8551, 0.7085], ["O", "2i", 0.1942, 0.0546, 0.4749], ["O", "2i", 0.2384, 0.9084, 0.1371], ["O", "2i", 0.2858, 0.0312, 0.8968], ["O", "2i", 0.3257, 0.2153, 0.2507], ["O", "2i", 0.3641, 0.33, 0.0141], ["O", "2i", 0.4213, 0.1881, 0.6794], ["O", "2i", 0.4574, 0.3376, 0.4449], ["O", "2i", 0.5074, 0.4871, 0.7959]], "relaxed_in": "r²SCAN+U (U = 1 eV on V)", "starting_structure": "a calculated one from the Materials Project"}, "values": {"electron_mass_mₑ": 3.1, "electron_mass_in_the_lightest_direction_mₑ": 1.7, "electron_mass_in_the_heaviest_direction_mₑ": 33, "electron_density_of_states_mass_mₑ": 3.0, "effective_density_of_conduction_states_at_300_K_per_cm3": 1.3e+20, "hole_mass_mₑ": 2.7, "hole_mass_in_the_lightest_direction_mₑ": 1.4, "hole_mass_in_the_heaviest_direction_mₑ": "over 50", "hole_density_of_states_mass_mₑ": 3.2, "effective_density_of_valence_states_at_300_K_per_cm3": 1.5e+20}, "ground_state": {"method": "r²SCAN+U", "program": "dft", "energy_above_hull_meV_per_atom": 4, "magnetic_order": "ferromagnetic"}, "notes_on_the_results": {"notes": ["Electrons at 300 K, from the DFT code's levels in HSE06, without spin–orbit coupling, which isn't set up here for magnets. The sums are on a k-mesh of 1,280 points, calculated only where there are carriers. HSE06's levels were found at 959 distinct points, and give a gap of 0.23 eV. The electrons lie in two valleys near k = (0.17, −0.05, 0.42).", "Over all their valleys, the conductivity mass is 1.68 mₑ at 4° from [110], 2.98 at 19° from [1−10] and 33.4 at 3° from the normal to the ab plane, with a harmonic mean of 3.12. The density-of-states mass is 2.97 mₑ, and so the complexity factor is 0.9, which is that mass over the conductivity mass's harmonic mean in all three directions, both unrounded, to the power 3/2. Among the calculated states within 0.1 eV of the edge, the next band of its spin lies at least 0.26 eV higher at the same wavevector. At the centre of the edge's valley, the two are 0.36 eV apart.", "The electrons' edge is of the majority spin. The density-of-states mass is that of one band with both spins which would hold as many carriers. The masses are averaged over any magnetic domains, with the moments held in their order, which a real crystal may have lost at 300 K.", "The least direct gap is only 0.48 eV. Light masses often go nearly as that gap, and then share HSE06's error in it. Their mean at 300 K can be well above the mass at the edge itself.", "Holes at 300 K, from the DFT code's levels in HSE06, without spin–orbit coupling, which isn't set up here for magnets. The sums are on a k-mesh of 960 points, calculated only where there are carriers. HSE06's levels were found at 519 distinct points, and give a gap of 0.24 eV. The holes lie in valleys near k = (0.31, 0.44, 0.5).", "Over all their valleys, the conductivity mass is 1.44 mₑ at 6° from b, 2.50 at 7° from the normal to the bc plane and 210 normal to the ab plane, with a harmonic mean of 2.73. The density-of-states mass is 3.25 mₑ, and so the complexity factor is 1.3, which is that mass over the conductivity mass's harmonic mean in all three directions, both unrounded, to the power 3/2. Among the calculated states within 0.1 eV of the edge, the next band of its spin lies at least 0.54 eV lower at the same wavevector. At the centre of the edge's valley, the two are 0.68 eV apart.", "A mass over 50 mₑ is only rough.", "The holes' edge is of the majority spin. The density-of-states mass is that of one band with both spins which would hold as many carriers. The masses are averaged over any magnetic domains, with the moments held in their order, which a real crystal may have lost at 300 K.", "Real carriers in bands so narrow often hop as small polarons, which are left out.", "The remaining notes are on the crystal's structure and ground state.", "The crystal comes out as a metal with its U, which suits insulators: a U favours moments, and an order of charges or orbitals that would open a gap can be missed."], "on_the_method": {"known_error": "We have no test on magnets or on bands so narrow or on so narrow a gap, and in our tests on 15 crystals without moments and with gaps over 1 eV, HSE06's electron masses were typically 10% from the measured ones, while holes' are less sure."}}, "run_times": {"this_property": ["HSE06 single point with band energies, 198 runs (40 atoms, 40 k-points, spin-polarised): from 46 min (bands at 7 k-points) to 3.0 h (bands at 8 k-points) on 32 vCPUs, summing to 414 h.", "PBEsol+U single point (40 atoms, 8 k-points, spin-polarised): 1.8 min on 16 vCPUs (AMD EPYC).", "PBEsol+U single point (40 atoms, 8 k-points, spin-polarised): 49 s on 4 vCPUs (AMD EPYC).", "PBEsol+U search for the lowest filling of the orbitals (40 atoms, 8 k-points, spin-polarised, light settings): 12 min on 4 vCPUs (AMD EPYC).", "Together these used 13236 vCPU-hours."]}}